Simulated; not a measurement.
{"formula": "LaZr4N6", "space_group": "Cmcm", "property": "band gap", "method": {"name": "HSE06, without phonons or spin–orbit coupling", "program": "dft", "known_error": "In our tests HSE06 closed several narrow gaps, of up to 0.3 eV, and an optical one of 0.75 eV. A zero can also be false where the real crystal has a lower symmetry."}, "notes": ["The calculation keeps the crystal's symmetry, so it could miss a gap that needs orbitals or charges to order, or atoms to pair."], "values": {"band_gap_eV": 0.0}, "structure": {"cell": {"a": 3.254, "b": 10.797, "c": 16.612}, "sites": [["La", "4c", 0, 0.1519, 0.25], ["Zr", "8f", 0, 0.1046, 0.6351], ["Zr", "8f", 0, 0.3693, 0.5469], ["N", "4a", 0, 0, 0], ["N", "4c", 0, 0.8222, 0.25], ["N", "8f", 0, 0.2704, 0.082], ["N", "8f", 0, 0.4672, 0.6539]], "relaxed_in": "r²SCAN", "starting_structure": "a calculated one from the Alexandria database"}, "ground_state": {"method": "r²SCAN", "program": "dft", "energy_above_hull_meV_per_atom": 0, "band_gap_eV": 0.0, "magnetic_order": "none"}, "run_times": {"this_property": ["HSE06 single point with band energies (22 atoms, 54 k-points, bands at 6 k-points): 41 s on 16 vCPUs (AMD EPYC)."]}}